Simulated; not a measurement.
{"formula": "Ba2Rh3PtSb4", "space_group": "P-4m2", "property": "plasma frequency and Fermi velocity", "method": {"name": "r²SCAN", "program": "The DFT code and BoltzTraP2 26.3.1", "known_error": "In our tests on 28 metals, its plasma frequencies missed the measured ones by 13% in the median and were mostly too high, most of all in the magnets Fe and FeSn, at 1.7 and 2.6 times the measured."}, "notes": ["BoltzTraP2 interpolated the bands from 228 irreducible k-points. The sums over the Fermi surface are at 300 K, without spin–orbit coupling. The plasma frequency is Drude's, unscreened. All electrons are taken to have one mean free path λ, which isn't calculated. Correlations that make electrons heavier are left out."], "values": {"plasma_frequency_eV": 3.92, "rms_fermi_velocity_1e5_m_per_s": 4.89, "resistivity_times_mean_free_path_1e-16_ohm_m2": 16.6, "lowest_plasma_frequency_eV": 2.38, "highest_plasma_frequency_eV": 4.49, "resistivity_times_mean_free_path_along_best_axis_1e-16_ohm_m2": 12.4, "resistivity_times_mean_free_path_along_worst_axis_1e-16_ohm_m2": 50.2}, "structure": {"cell": {"a": 4.724, "c": 10.517}, "sites": [["Ba", "2g", 0, 0.5, 0.2495], ["Rh", "1a", 0, 0, 0], ["Rh", "2g", 0, 0.5, 0.6178], ["Pt", "1b", 0.5, 0.5, 0], ["Sb", "1c", 0.5, 0.5, 0.5], ["Sb", "1d", 0, 0, 0.5], ["Sb", "2g", 0, 0.5, 0.8751]], "relaxed_in": "r²SCAN", "starting_structure": "a calculated one from the Alexandria database"}, "ground_state": {"method": "r²SCAN", "program": "dft", "energy_above_hull_meV_per_atom": 43, "magnetic_order": "none"}, "notes_on_the_results": {"notes": ["The plasma frequency is 4.49 eV in the ab plane and 2.38 along c, with a root mean square of 3.92. On their own k-mesh, these sums have 0.58 states per eV and atom at the Fermi level.", "The resistivity times λ is 12.4 × 10⁻¹⁶ Ω m² in the ab plane and 50.2 along c, with a harmonic mean of 16.6."]}, "run_times": {"this_property": ["r²SCAN single point with band energies (10 atoms, 196 k-points, bands at 40 k-points): 29 s on 4 vCPUs (AMD EPYC).", "r²SCAN single point with band energies, 4 runs (10 atoms, 196 k-points): from 17 s (bands at 228 k-points) to 38 s (bands at 320 k-points) on 16 vCPUs (AMD EPYC), summing to 1.8 min.", "BoltzTraP2, band interpolation and Boltzmann transport, 3 runs (10 atoms, 7 bands): from 4 s (40 irreducible k-points) to 4 s (228 irreducible k-points) on 4 vCPUs (AMD EPYC), summing to 12 s.", "Together these used 32 vCPU-minutes."]}}